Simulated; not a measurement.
{"formula": "Mg3TiZn8", "space_group": "P3m1", "property": "electric field gradients and quadrupole couplings", "method": {"name": "r²SCAN", "program": "dft", "known_error": "In our tests on 74 crystals, none a known magnet or with a U, 83 quadrupole couplings lay typically 10% from the measured ones, but small ones can be far off, and in four salts with nearly degenerate d orbitals Fe's Mössbauer splittings were mostly 1.6 to 3 times too large."}, "notes": ["The gradients are those of the magnetic state, whose order, uneven filling of the orbitals or slight distortion can give a site a gradient or an asymmetry that the structure's symmetry forbids. An NQR line leaves out the hyperfine field of that order, which would split it.", "The remaining notes are on the crystal's structure and ground state.", "r²SCAN can give a metal moments that are too large, or that the real one lacks, and can choose the wrong order."], "caution": "Some of these results are doubtful; see the notes after them.", "values": {"sites": null}, "structure": {"cell": {"a": 5.106, "c": 8.347}, "sites": [["Mg", "1a", 0, 0, 0], ["Mg", "1a", 0, 0, 0.3814], ["Mg", "1b", "1/3", "2/3", 0.5142], ["Ti", "1b", "1/3", "2/3", 0.8853], ["Zn", "1c", "2/3", "1/3", 0.4364], ["Zn", "1c", "2/3", "1/3", 0.9398], ["Zn", "3d", 0.4959, 0.5041, 0.1881], ["Zn", "3d", 0.836, 0.164, 0.6947]], "relaxed_in": "r²SCAN", "starting_structure": "a calculated one, made by putting other elements into a structure from the Materials Project or the Crystallography Open Database and relaxing it with the learned potential PET-OMat"}, "ground_state": {"method": "r²SCAN", "program": "dft", "energy_above_hull_meV_per_atom": 32, "magnetic_order": "antiferromagnetic"}, "notes_on_the_results": {"notes": ["The gradients are for atoms at rest. Vzz is the tensor's principal value of largest size, in 10²¹ V/m², and η its asymmetry. C_Q is the size of eQVzz/h, for ⁶⁷Zn, which has spin 5/2 and Q = +122 mb (Stone, IAEA, INDC(NDS)-0833, 2021). A site's number counts its element's sites in the structure's order. None is given as a value, since a gradient at Zn didn't settle.", "At Zn1, Vzz = −2.79 along c and η = 0.03, so ⁶⁷Zn has C_Q = 8.24 MHz and its highest NQR line at 2.47 MHz.", "The gradient at Zn2 didn't settle, since its Vzz of about +0.17 changes by 0.04 on a coarser mesh of k-points.", "At Zn3, Vzz = −3.09 to −2.94 towards a neighbouring Zn and η = 0.56, so ⁶⁷Zn has C_Q = 8.67 to 9.11 MHz and its highest NQR line at 2.47 to 2.59 MHz.", "At Zn4, Vzz = −1.39 to +1.58 and η = 0.88 to 0.96, so ⁶⁷Zn has C_Q = 4.11 to 4.65 MHz and its highest NQR line at 1.10 to 1.26 MHz.", "Vzz at other sites: Mg1 +0.57, Mg2 +0.26, Mg3 −0.27, Ti −1.00.", "At another element's site that isn't called unsure, a coarser mesh of k-points may change the gradient by up to a quarter, or by 0.04 × 10²¹ V/m² where it is small.", "The remaining notes are on the crystal's structure and ground state.", "In its magnetic order, a distortion strains the crystal by up to 0.4% and shifts atoms by up to 0.01 Å, which is averaged out in the structure that is given."]}, "run_times": {"this_property": ["r²SCAN single point with electric field gradients, 2 runs (24 atoms, spin-polarised): 4.2 min (240 k-points) and 8.7 min (512 k-points) on 16 vCPUs (AMD EPYC)."]}}